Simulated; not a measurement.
{"material": "amorphous Ta₂O₅", "defect": "interstitial Ni", "method": "These results are calculated by density functional theory, in the hybrid HSE06 unless a key names another functional. The film is modelled by 6 periodic cells, with no surface, which were chosen from 8 for a low energy and a wide gap. First the learned potential PET-MAD-S 1.6 quenched them from the melt at about 70 K/ps, with springs to keep hot anions from pairing. r²SCAN then aged each by keeping whichever of over 100 local disturbances lowered it, and r²SCAN+rVV10 relaxed it to zero stress. Plain r²SCAN then relaxed its atoms once more. Each site is a random hollow of a cell. The film only relaxes about the defect, and isn't melted or annealed with it, so an impurity that was there during growth may be bonded otherwise. The search can move the defect by a bond or more, and to another place at each charge. Our plane-wave PAW DFT code relaxed each charge at fixed volume and spin, first in r²SCAN (500 eV) from distorted starts and from the neighbouring charges' structures, and then in HSE06 (450 eV) from the best of those, and at some sites also from the bond that two holes make in the cell with nothing added, at Γ. Spin–orbit coupling and zero-point motion are left out. Charged cells have Kumagai and Oba's correction, and vertical levels that of Gake et al., both in our own code, with the film's dielectric constants from perturbation theory in r²SCAN, at Γ in one to three of its cells. A carrier that is trapped away from the defect gets a point charge of its own, even in a neutral cell. Where such a neutral has one pair and no spin, the defect's point charge is shifted by the dipole of the ions' moves. With a distant carrier the correction is rough, and can be off by more than the error stated below.", "known_error": "In our tests, mostly on vacancies, H and main-group guests in oxides and nitrides, a site's thermodynamic level in HSE06 moved by 0.05 eV in VASP at the same structures (root mean square), by 0.2 in a cell four times as large, and by 0.2 with 60% more starts, which moved a mean of six sites by 0.1. Most hardly moved, and a few by 1 eV or more. Those starts moved HSE06's vertical levels by 0.4 eV, and formation energies in both HSE06 and r²SCAN by 0.2, apart from two sites in Si₃N₄. Where we compared them, HSE06's gaps of such cells lay from about 1.5 eV under measured ones (SiO₂ and AlN) to about 1 over (Nb₂O₅), so whether a level near an edge is in a real film's gap isn't settled.", "check_against_measurements": "In HSE06, eleven vertical levels in amorphous oxides were 0.9 eV from measured absorption, photoemission and detrapping energies (root mean square), which misses our bar of 0.6, though an absorption also has the attraction that these leave out. The error in a change was 1.2 eV, against 2.1 for predicting none. HSE06's thermodynamic levels in two silicate glasses failed against redox potentials in melts: under 80% of pairs were in order, and changes were worse than predicting none. A melt compensates each charge and these cells don't, and the errors follow the defect's charge, by about 1 eV for each unit.", "definitions": "A level is the Fermi level at which two relaxed charges are equal in energy, whatever barrier lies between them. A vertical level keeps the atoms of its first charge, and has no attraction between electron and hole. Each method's edges are its own highest filled and lowest empty levels of the same cell with nothing added. They can be tail states, and they and the film's own traps can lie on the miscoordinated atoms that a fast quench leaves. U is the level at which a charge gains an electron less that at which it loses one. It is given only at sites where every carrier is on or beside the defect, and the spin on the Ni changes in both steps with no bond between anions made or broken, so its mean needn't be the difference of the mean levels. A carrier counts as spread if under about half of it lies in a sphere of 15 atoms' volume. So small a cell can't hold a shallow, hydrogen-like state. A state with no unpaired electron is spin-restricted. Each method has its own state of each charge, which is the lowest that it found before any correction, except that one with a spread carrier has to be 0.7 eV lower to count, and one with a carrier trapped elsewhere 0.5 eV. Charges that weren't tried can be lower, as the film itself can trap further carriers. A bond is any contact within 0.45 Å of the covalent radii's sum that no third atom bridges at over 80°. But two cations, or two anions, that have two N or O neighbours in common count as bonded only if they share a filled orbital near the gap. Formation energies have the Fermi level at the method's own valence edge, and exchange atoms with fcc Ni. They leave out what the glass itself gained, where undoing the defect shows a gain. If the Ni held all the change, its formal valence would be the charge.", "charges_tried": ["+4", "+3", "+2", "+1", "0"], "sites": 6, "levels": [{"charges": "+4/+3", "above_valence_edge_in_hse06_ev": {"mean": 1.46, "standard_deviation": 0.43, "sites": 6}, "below_conduction_edge_in_hse06_ev": {"mean": 3.42, "standard_deviation": 0.45, "sites": 6}, "above_valence_edge_by_site_in_hse06_ev": [1.85, 1.89, 1.34, 1.37, 1.6, 0.73], "above_valence_edge_in_r2scan_ev": {"mean": 0.16, "standard_deviation": 0.24, "sites": 6}, "notes_on_hse06": ["At all 6 sites a carrier lies mainly on the film's atoms beyond the defect's first neighbours at charge +4, in a trap that the film has anyway or that the defect made."]}, {"charges": "+3/+2", "above_valence_edge_in_hse06_ev": {"mean": 0.82, "standard_deviation": 0.35, "sites": 6}, "below_conduction_edge_in_hse06_ev": {"mean": 4.06, "standard_deviation": 0.28, "sites": 6}, "above_valence_edge_by_site_in_hse06_ev": [0.63, 0.42, 0.57, 1.34, 0.85, 1.13], "above_valence_edge_in_r2scan_ev": {"mean": 0.52, "standard_deviation": 0.32, "sites": 6}, "notes_on_hse06": ["At 2 of the 6 sites the spin changes on the atoms beside the Ni, and hardly on the Ni itself."]}, {"charges": "+2/+1", "above_valence_edge_in_hse06_ev": {"mean": 3.25, "standard_deviation": 0.43, "sites": 6}, "below_conduction_edge_in_hse06_ev": {"mean": 1.63, "standard_deviation": 0.41, "sites": 6}, "above_valence_edge_by_site_in_hse06_ev": [3.4, 2.92, 3.01, 3.4, 3.98, 2.81], "above_valence_edge_in_r2scan_ev": {"mean": 2.45, "standard_deviation": 0.38, "sites": 6}}, {"charges": "+1/0", "above_valence_edge_in_hse06_ev": {"mean": 4.57, "standard_deviation": 0.3, "sites": 6}, "below_conduction_edge_in_hse06_ev": {"mean": 0.32, "standard_deviation": 0.35, "sites": 6}, "above_valence_edge_by_site_in_hse06_ev": [4.26, 4.65, 4.54, 4.19, 4.79, 4.96], "above_valence_edge_in_r2scan_ev": {"mean": 3.28, "standard_deviation": 0.28, "sites": 6}, "notes_on_hse06": ["At 1 of the 6 sites the spin changes on the atoms beside the Ni, and hardly on the Ni itself.", "At 1 of the 6 sites it lies above the conduction edge, so charge 0 is at best metastable."]}, {"charges": "+4/+2", "above_valence_edge_in_hse06_ev": {"mean": 1.14, "standard_deviation": 0.17, "sites": 6}, "below_conduction_edge_in_hse06_ev": {"mean": 3.74, "standard_deviation": 0.13, "sites": 6}, "above_valence_edge_by_site_in_hse06_ev": [1.24, 1.15, 0.96, 1.35, 1.22, 0.93], "above_valence_edge_in_r2scan_ev": {"mean": 0.34, "standard_deviation": 0.11, "sites": 6}, "notes_on_hse06": ["At all 6 sites a carrier lies mainly on the film's atoms beyond the defect's first neighbours at charge +4, in a trap that the film has anyway or that the defect made."]}], "vertical_levels": [{"from_charge": "+3", "to_charge": "+2", "above_valence_edge_in_hse06_ev": {"mean": 2.27, "standard_deviation": 0.38, "sites": 6}, "below_conduction_edge_in_hse06_ev": {"mean": 2.61, "standard_deviation": 0.37, "sites": 6}, "above_valence_edge_by_site_in_hse06_ev": [2.12, 1.92, 2.81, 2.68, 1.96, 2.15]}, {"from_charge": "+2", "to_charge": "+3", "above_valence_edge_in_hse06_ev": {"mean": -0.04, "standard_deviation": 0.28, "sites": 2}, "below_conduction_edge_in_hse06_ev": {"mean": 5.01, "standard_deviation": 0.4, "sites": 2}, "above_valence_edge_by_site_in_hse06_ev": [null, null, null, -0.24, null, 0.16], "notes_on_hse06": ["At 4 of the 6 sites there is no value, as a carrier lay away from the defect, the orbital nearest the gap wasn't the defect's, the changed state wasn't found on it, or a calculation failed. Any mean leaves such sites out.", "At 1 of the 6 sites it lies within the valence band."]}, {"from_charge": "+2", "to_charge": "+1", "above_valence_edge_in_hse06_ev": {"mean": 4.36, "standard_deviation": 0.26, "sites": 5}, "below_conduction_edge_in_hse06_ev": {"mean": 0.52, "standard_deviation": 0.2, "sites": 5}, "above_valence_edge_by_site_in_hse06_ev": [4.57, 4.38, 4.05, 4.65, null, 4.15], "notes_on_hse06": ["At 1 of the 6 sites there is no value, as a carrier lay away from the defect, the orbital nearest the gap wasn't the defect's, the changed state wasn't found on it, or a calculation failed. Any mean leaves such sites out."]}, {"from_charge": "+1", "to_charge": "+2", "above_valence_edge_in_hse06_ev": {"mean": 2.02, "standard_deviation": 0.45, "sites": 6}, "below_conduction_edge_in_hse06_ev": {"mean": 2.86, "standard_deviation": 0.44, "sites": 6}, "above_valence_edge_by_site_in_hse06_ev": [1.64, 1.56, 2.05, 2.13, 2.81, 1.96]}, {"from_charge": "0", "to_charge": "+1", "above_valence_edge_in_hse06_ev": {"mean": 3.08, "standard_deviation": 0.57, "sites": 6}, "below_conduction_edge_in_hse06_ev": {"mean": 1.8, "standard_deviation": 0.63, "sites": 6}, "above_valence_edge_by_site_in_hse06_ev": [2.5, 3.35, 3.77, 2.51, 2.74, 3.63]}], "u_by_charge_in_hse06_ev": {"+2": {"mean": 2.41, "standard_deviation": 0.66, "sites": 4}, "+1": {"mean": 1.27, "standard_deviation": 0.63, "sites": 5}}, "states_in_hse06": [{"charge": "+4", "sites_by_where_its_carriers_lie": {"some trapped elsewhere in the film": 6}, "sites_where_it_is_the_lowest_of_the_charges_tried_somewhere_in_the_gap": 6, "sites_by_unpaired_electrons": {"2": 6}, "sites_by_element_with_most_spin": {"Ni": 6}, "sites_with_a_new_bond_between_anions": {"O–O": 5}, "spin_on_the_added_Ni_where_the_state_has_unpaired_electrons": {"mean": 1.63, "standard_deviation": 0.37, "sites": 6}, "bonds_of_the_added_Ni": {"O": {"mean_number": 4.3, "mean_length_angstrom": 1.99}}, "formation_energy_in_r2scan_ev": {"mean": -4.55, "standard_deviation": 0.72, "sites": 6}}, {"charge": "+3", "sites_by_where_its_carriers_lie": {"on or beside the defect": 6}, "sites_where_it_is_the_lowest_of_the_charges_tried_somewhere_in_the_gap": 1, "sites_by_unpaired_electrons": {"1": 3, "3": 3}, "sites_by_element_with_most_spin": {"Ni": 6}, "spin_on_the_added_Ni_where_the_state_has_unpaired_electrons": {"mean": 1.41, "standard_deviation": 0.59, "sites": 6}, "bonds_of_the_added_Ni": {"O": {"mean_number": 4.5, "mean_length_angstrom": 1.93}}, "formation_energy_in_r2scan_ev": {"mean": -4.39, "standard_deviation": 0.75, "sites": 6}}, {"charge": "+2", "sites_by_where_its_carriers_lie": {"on or beside the defect": 6}, "sites_where_it_is_the_lowest_of_the_charges_tried_somewhere_in_the_gap": 6, "sites_by_unpaired_electrons": {"2": 5, "0": 1}, "sites_by_element_with_most_spin": {"Ni": 5}, "spin_on_the_added_Ni_where_the_state_has_unpaired_electrons": {"mean": 1.77, "standard_deviation": 0.02, "sites": 5}, "bonds_of_the_added_Ni": {"O": {"mean_number": 4.3, "mean_length_angstrom": 2.01}}, "formation_energy_in_r2scan_ev": {"mean": -3.86, "standard_deviation": 0.56, "sites": 6}}, {"charge": "+1", "sites_by_where_its_carriers_lie": {"on or beside the defect": 6}, "sites_where_it_is_the_lowest_of_the_charges_tried_somewhere_in_the_gap": 6, "sites_by_unpaired_electrons": {"1": 6}, "sites_by_element_with_most_spin": {"Ni": 6}, "spin_on_the_added_Ni_where_the_state_has_unpaired_electrons": {"mean": 0.98, "standard_deviation": 0.02, "sites": 6}, "bonds_of_the_added_Ni": {"O": {"mean_number": 3.3, "mean_length_angstrom": 2.01}}, "formation_energy_in_r2scan_ev": {"mean": -1.42, "standard_deviation": 0.42, "sites": 6}}, {"charge": "0", "sites_by_where_its_carriers_lie": {"on or beside the defect": 6}, "sites_where_it_is_the_lowest_of_the_charges_tried_somewhere_in_the_gap": 5, "sites_by_unpaired_electrons": {"0": 5, "2": 1}, "sites_by_element_with_most_spin": {"Ni": 1}, "spin_on_the_added_Ni_where_the_state_has_unpaired_electrons": {"mean": 1.0, "sites": 1}, "bonds_of_the_added_Ni": {"O": {"mean_number": 2.5, "mean_length_angstrom": 1.9}, "Ta": {"mean_number": 0.5, "mean_length_angstrom": 2.64}}, "formation_energy_in_r2scan_ev": {"mean": 1.86, "standard_deviation": 0.32, "sites": 6}}], "film": {"cells": 6, "atoms_in_a_cell": {"O": 75, "Ta": 30}, "atoms_of_all_its_cells_by_number_of_bonds_in_r2scan": {"O": {"2": 305, "3": 144, "4": 1}, "Ta": {"4": 2, "5": 50, "6": 109, "7": 18, "8": 1}}, "density_in_r2scan_rvv10_g_per_cm3": 7.66, "static_dielectric_constant_in_r2scan": 22.49, "electronic_dielectric_constant_in_r2scan": 4.44, "gap_in_hse06_ev": 4.88, "gap_in_r2scan_ev": 3.78, "cells_found_to_trap_one_hole_stably_with_nothing_added_in_hse06": "6 of 6", "level_of_that_hole_above_valence_edge_in_hse06_ev": {"mean": 1.01, "standard_deviation": 0.08, "sites": 6}, "cells_found_to_trap_one_electron_stably_with_nothing_added_in_hse06": "6 of 6", "level_of_that_electron_above_valence_edge_in_hse06_ev": {"mean": 4.6, "standard_deviation": 0.14, "sites": 6}}, "run_times": ["a batch of r²SCAN relaxations in our DFT code, 223 runs (105 to 106 atoms): 13 to 1,016 s each on 16 vCPUs (AMD EPYC, Intel Xeon).", "a batch of HSE06 relaxations in our DFT code, 54 runs (105 to 106 atoms): 38 to 1,744 s each on 16 vCPUs (AMD EPYC).", "a batch of HSE06 single points in our DFT code, 6 runs (106 atoms): 516 to 599 s each on 16 vCPUs (AMD EPYC).", "a further HSE06 relaxation in our DFT code, 8 runs (106 atoms): 204 to 636 s each on 16 vCPUs (Intel Xeon).", "a further HSE06 relaxation in our DFT code, 6 runs (106 atoms): 536 to 1,535 s each on 8 vCPUs (Intel Xeon).", "a further r²SCAN relaxation in our DFT code, 6 runs (106 atoms): 43 to 176 s each on 16 vCPUs (Intel Xeon).", "a further r²SCAN relaxation in our DFT code, 4 runs (106 atoms): 133 to 343 s each on 8 vCPUs (Intel Xeon)."]}